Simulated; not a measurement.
{"formula": "Cd4TeSe3", "space_group": "Pmm2", "property": "point defect", "of": {"defect": "F on Se's site", "site": ["Se", "1d", 0.5, 0.5, 0.278]}, "method": {"name": "r²SCAN+rVV10 supercell at one k-point, searched from several starting structures in PBEsol, corrected for its size, and set against HSE06's band edges", "program": "VASP 6.6.1, with our DFT code for the band edges and the permittivity, and pydefect 0.10.1 for the correction", "known_error": "Twenty donors' levels were 0.15 eV from measured ones on average, but the seven deeper than 0.1 eV were 0.4 off and the worst 1.4; formation energies were 0.5 eV off for Schottky and Frenkel pairs, nearly all in halides, and a like calculation of neutral oxygen vacancies was 0.8 eV off."}, "notes": ["Charges from +1 to −1 were calculated, in a supercell of 48 atoms whose images lie 10.7 Å apart. There, at one mean-value k-point, away from Γ, VASP relaxed 14 defect structures with PBEsol, and then, with r²SCAN+rVV10, the best at each charge that the defect held. A relaxation stops, often at its first step in the second functional, once it is predicted to gain under 4 meV more in the first or 8 meV in the second, and that gain is counted. One that runs out of steps may have up to 50 meV left. The size correction (after Kumagai and Oba) uses a static permittivity of 10.1 to 10.2 by axis. Of two sites it is on the one that is lowest at a charge of +1, by 0.04 eV in PBEsol. Its other charges were started only there, and on another site its levels may differ.", "F₂ is taken as no richer than at 1000 K and 1 bar, and all else is at 0 K.", "Only the nearest neighbours are listed, so longer bonds may be left out.", "The remaining notes are on the crystal's structure and ground state.", "Without spin–orbit coupling, a narrow gap in r²SCAN+rVV10 of a compound of Sb, Te, Hg or Tl can be too wide as well as too narrow.", "With spin–orbit coupling a gap in r²SCAN+rVV10 is usually too narrow, so it needn't be nearer the real one than the gap without."], "values": {"host_band_gap_eV": 1.28, "stable_charges": [1, 0], "transition_levels": [{"charges": "+1/0", "above_valence_band_eV": 1.27, "below_conduction_band_eV": 0.01, "kind": "shallow donor"}], "formation_energy_with_fermi_level_at_valence_band_top_eV": {"+1": 0.21, "0": 1.48, "-1": 2.88}, "formation_energy_with_fermi_level_in_mid_gap_eV": 0.85, "growth_for_these_energies": {"favours_the_defect": "most", "chemical_potentials_from_elements_at_0_K_eV": {"F": -3.79, "Se": -1.45}, "in_equilibrium_with": ["the phases into which the crystal would decompose, in its place", "elemental Cd", "solid CdSe from the Materials Project", "solid CdF₂ from the Materials Project"]}}, "structure": {"cell": {"a": 4.391, "b": 8.786, "c": 6.187}, "sites": [["Cd", "1a", 0, 0, 0], ["Cd", "1b", 0, 0.5, 0.038], ["Cd", "2h", 0.5, 0.2616, 0.5377], ["Te", "1c", 0.5, 0, 0.2792], ["Se", "1d", 0.5, 0.5, 0.278], ["Se", "2g", 0, 0.2585, 0.7789]], "relaxed_in": "r²SCAN+rVV10", "starting_structure": "a calculated one from the Materials Project"}, "ground_state": {"method": "r²SCAN+rVV10", "program": "our DFT code", "energy_above_hull_meV_per_atom": 8, "magnetic_order": "none"}, "notes_on_the_results": {"notes": ["Aligned by the mean electrostatic potential, HSE06's valence-band top lies 0.23 eV below r²SCAN+rVV10's, and its conduction-band bottom 0.23 eV above r²SCAN+rVV10's, whose gap is 0.82 eV with the supercell's settings. These values leave out spin–orbit coupling, which narrows the ground state's gap by 0.12 eV. Unless it is said below, a deep level stays put while those edges move, so its depth changes by that edge's shift.", "The level (+1/0) is shallow: no deeper state of its electron was found by a search that began in PBEsol, and a hydrogen-like model with a calculated band mass of 0.11 free-electron masses binds it by roughly 0.014 eV. No negative state was found to be stable in the gap (though the crossing (+1/−1) lies only 0.05 eV inside the conduction band).", "At a charge of +1, it has 3 Cd at 2.35 to 2.40 Å, where Se had 4 Cd at 2.65 Å (of which 1 Cd is now 3.91 Å away), and lies 0.6 Å off the site.", "At a charge of −1 it or the atoms near it can rearrange, but the best such structure that was found misses being stable by 0.12 eV where it comes nearest: it has 2 Cd at 2.22 Å, where Se had 4 Cd at 2.65 Å (of which 2 Cd are now 2.88 to 3.04 Å away), and lies 1.1 Å off the site, and 2 Cd atoms have moved 0.7 Å towards the defect's site.", "These energies put the crystal 8 meV per atom above its competing phases of other formulas, which is within the functional's error, so it is taken as level with them, which narrows the chemical potentials' range or fixes them."]}, "run_times": {"this_property": ["Our DFT code, r²SCAN single point, 2 runs (8 atoms): 9 s (54 k-points) and 18 s (144 k-points) on 4 vCPUs (Intel Xeon 6975P-C).", "Our DFT code, r²SCAN single point with band energies, 3 runs (8 atoms): from 12 s (96 k-points, bands at 4 k-points) to 24 s (108 k-points, bands at 4 k-points) on 4 vCPUs, summing to 55 s.", "Our DFT code, HSE06 single point (8 atoms, 90 k-points): 1.7 min on 16 vCPUs (AMD EPYC).", "Our DFT code, r²SCAN DFPT Γ-point phonons, permittivity and Born charges with their ground state (8 atoms, 96 k-points, 350-point k-mesh for the density and further k-points of its own for the field's response): 2.7 min on 16 vCPUs (Intel Xeon).", "pydefect, finite-size charge corrections, 13 runs: 2 to 3 s each on 4 vCPUs (AMD EPYC), summing to 29 s.", "Its runs, timed or not, include those on the perfect crystal, and any on an element, but not those behind its hull of competing phases."]}}